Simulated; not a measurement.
{"formula": "Pb3ZrTi2O9", "space_group": "Cm", "property": "Seebeck coefficient against doping and temperature", "of": {"carriers": "electrons"}, "method": {"name": "Boltzmann equation at a constant relaxation time, on HSE06's bands with spin–orbit coupling, as our own script fitted them to its levels and r²SCAN's", "program": "The DFT code and BoltzTraP2 26.3.1", "known_error": "In our only tests with gaps over 1 eV in r²SCAN, on three oxides and TiCoSb, whose gaps reach 2.2 eV, it fell short of all 14 measured coefficients, typically by a third."}, "notes": ["BoltzTraP2 interpolated the bands from 488 k-points that symmetry leaves distinct, and misses further points near the edges by about 1 meV.", "Each mass is that of one parabolic band with as many electrons and the same conductivity or Seebeck coefficient.", "The values without an axis are for grains of all orientations side by side. In so low a symmetry the axes are the conductivity's principal ones, which are found anew at each doping and temperature.", "While one sign of carrier conducts, the coefficient depends on how the relaxation time changes with energy, and not on its length. The second set of values has scattering in proportion to the density of states, which in doped crystals missed measurements by more, nearly always falling short, and sometimes had the wrong sign.", "The highest power factor is sought among the dopings of 10¹⁷ to 10²¹ per cm³ that give the coefficient the carriers' own sign, and leave the Fermi level within 0.5 eV of the gap.", "Doping only moves the Fermi level in the static crystal's bands, which is crude at 10²¹ per cm³. Phonon drag and polarons are left out, and whether the crystal can be so doped or so heated isn't calculated.", "The remaining notes are on the crystal's structure and ground state.", "The gap in r²SCAN is typically 20 to 30% too narrow, by our tests."], "structure": {"cell": {"a": 10.277, "b": 5.603, "c": 7.035, "beta": 85.87}, "sites": [["Pb", "2a", 0, 0, 0], ["Pb", "2a", 0.3346, 0, 0.3257], ["Pb", "2a", 0.6577, 0, 0.6918], ["Zr", "2a", 0.976, 0, 0.4957], ["Ti", "2a", 0.3055, 0, 0.8242], ["Ti", "2a", 0.6511, 0, 0.1651], ["O", "2a", 0.1192, 0, 0.6615], ["O", "2a", 0.4409, 0, -0.0332], ["O", "2a", 0.7878, 0, 0.3039], ["O", "4b", 0.0345, 0.2623, 0.297], ["O", "4b", 0.1962, 0.2527, -0.0254], ["O", "4b", 0.358, 0.2449, 0.6414]], "relaxed_in": "r²SCAN", "starting_structure": "a calculated one from the Materials Project"}, "values": {"net_doping_per_cm3": [1e+18, 1e+19, 1e+20, 1e+21], "seebeck_coefficient_microvolt_per_K": {"300 K": [-554, -366, -210, -63], "600 K": [-681, -483, -290, -110], "900 K": [-726, -528, -331, -139]}, "seebeck_coefficient_with_scattering_by_density_of_states_microvolt_per_K": {"300 K": [-377, -187, -57, -49], "600 K": [-547, -352, -180, -82], "900 K": [-636, -439, -252, -105]}, "seebeck_coefficient_by_axis_microvolt_per_K": {"best conducting": {"300 K": [-550, -361, -206, -66], "600 K": [-681, -484, -291, -115], "900 K": [-729, -530, -334, -143]}, "second": {"300 K": [-555, -367, -213, -56], "600 K": [-676, -478, -285, -98], "900 K": [-716, -518, -320, -126]}, "third": {"300 K": [-586, -395, -224, -73], "600 K": [-702, -504, -309, -131], "900 K": [-754, -556, -359, -171]}}, "conductivity_over_relaxation_time_1e18_per_ohm_m_s": {"300 K": [0.035, 0.33, 2.8, 25], "600 K": [0.027, 0.27, 2.6, 24], "900 K": [0.025, 0.25, 2.5, 23]}, "conductivity_over_relaxation_time_by_axis_1e18_per_ohm_m_s": {"best conducting": {"300 K": [0.054, 0.52, 4.3, 38], "600 K": [0.041, 0.41, 4.0, 37], "900 K": [0.038, 0.38, 3.8, 36]}, "second": {"300 K": [0.043, 0.42, 3.6, 31], "600 K": [0.034, 0.33, 3.3, 29], "900 K": [0.03, 0.3, 2.9, 26]}, "third": {"300 K": [0.007, 0.069, 0.65, 6.5], "600 K": [0.0066, 0.066, 0.66, 6.8], "900 K": [0.0068, 0.068, 0.68, 7.1]}}, "fermi_level_above_the_conduction_band_bottom_eV": {"300 K": [-0.08, -0.02, 0.05, 0.18], "600 K": [-0.25, -0.14, -0.01, 0.17], "900 K": [-0.45, -0.27, -0.08, 0.15]}, "conductivity_mass_in_electron_masses": {"300 K": [0.81, 0.84, 0.99, 1.1], "600 K": [1.0, 1.0, 1.1, 1.2], "900 K": [1.1, 1.1, 1.1, 1.2]}, "seebeck_mass_in_electron_masses": {"300 K": [1.6, 1.7, 2.3, 2.1], "600 K": [2.1, 2.1, 2.2, 2.0], "900 K": [2.0, 2.0, 2.0, 1.8]}, "highest_power_factor_over_relaxation_time_1e10_W_per_m_K2_s": {"300 K": 15, "600 K": 33, "900 K": 46}, "doping_at_that_power_factor_per_cm3": {"300 K": 3e+20, "600 K": 5e+20, "900 K": 7e+20}, "seebeck_coefficient_at_that_power_factor_microvolt_per_K": {"300 K": -143, "600 K": -162, "900 K": -170}, "gap_of_these_bands_eV": 3.29}, "ground_state": {"method": "r²SCAN", "program": "dft", "energy_above_hull_meV_per_atom": 20, "magnetic_order": "none"}, "notes_on_the_results": {"notes": ["The bands are r²SCAN's, corrected by a fit to HSE06's own levels at 50 k-points. Near the edges the fit misses a point that is left out of it by about 20 meV, on average.", "The bands have a gap of 3.29 eV, against a gap of 2.45 eV in r²SCAN with spin–orbit coupling.", "Within 0.3 eV of their bottom, the conduction bands have minima at the zone-boundary point k = (1, 0, 0.5) (one valley), at the zone-boundary point k = (1, 0, 0.5) (one valley, 0.06 eV higher) and at Γ (one valley, in one spin–orbit branch, 0.06 eV higher). Here k is in the reciprocal axes of the conventional cell. Valleys with a barrier of under 15 meV between them count as one. Where the coupling parts the spins, a valley that is named for a point may lie beside it."]}, "run_times": {"this_property": ["r²SCAN+SOC single point with band energies, 7 runs (15 atoms, 48 k-points): from 25 s (bands at 8 k-points) to 89 s (bands at 100 k-points) on 16 vCPUs (Intel Xeon), summing to 6.8 min.", "Gaussian-process model of a hybrid's correction to the bands, 4 runs: 3 to 6 s each on 4 vCPUs (AMD EPYC), summing to 16 s.", "HSE06+SOC single point with band energies, 3 runs (15 atoms, 18 k-points, light settings): from 3.3 min (bands at 18 k-points) to 5.0 min (bands at 12 k-points) on 16 vCPUs (Intel Xeon), summing to 12 min.", "BoltzTraP2, band interpolation and Boltzmann transport (15 atoms, 18 bands, 488 irreducible k-points): 8 s on 4 vCPUs (AMD EPYC).", "BoltzTraP2, band interpolation and search for valleys (15 atoms, 18 bands, 488 irreducible k-points): 6 s on 4 vCPUs (AMD EPYC).", "Together these used 5.0 vCPU-hours."]}}